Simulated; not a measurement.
{"formula": "Na6Ge2S7", "space_group": "C2/c", "property": "band gap", "method": {"name": "HSE06, without phonons or spin–orbit coupling, but for the values that name the coupling", "program": "dft", "known_error": "In our tests on 150 semiconductors to which it gave 1 to 4 eV, HSE06 missed the measured gap by 0.3 eV on average, and was up to about 1 eV too narrow in ionic ones."}, "structure": {"cell": {"a": 9.084, "b": 10.458, "c": 15.064, "beta": 105}, "sites": [["Na", "4a", 0, 0, 0], ["Na", "4e", 0, 0.078, 0.25], ["Na", "8f", 0.1156, 0.3541, 0.5743], ["Na", "8f", 0.2287, 0.222, 0.8616], ["Ge", "8f", 0.1569, 0.4183, 0.3612], ["S", "4e", 0, 0.5379, 0.25], ["S", "8f", 0.0519, 0.2423, 0.3947], ["S", "8f", 0.1318, 0.1248, 0.679], ["S", "8f", 0.1969, 0.4372, 0.9727]], "relaxed_in": "r²SCAN", "starting_structure": "a measured one from the Crystallography Open Database"}, "values": {"band_gap_eV": 3.67, "gap_type": "direct", "valence_top_at": "Γ", "conduction_bottom_at": "Γ", "least_direct_gap_eV": 3.67, "band_gap_with_spin_orbit_eV": 3.67}, "ground_state": {"method": "r²SCAN", "program": "dft", "energy_above_hull_meV_per_atom": 0, "band_gap_eV": 3.06, "magnetic_order": "none"}, "notes_on_the_results": {"notes": ["Spin–orbit coupling doesn't change the gap in r²SCAN on this structure, and so is taken not to change HSE06's."]}, "run_times": {"this_property": ["HSE06 single point with band energies (30 atoms, 9 k-points, bands at 6 k-points): 57 s on 16 vCPUs (AMD EPYC).", "r²SCAN+SOC single point with band energies (30 atoms, 18 k-points, with a search for the band edges over many further k-points): 31 s on 16 vCPUs (AMD EPYC).", "Together these used 23 vCPU-minutes.", "Of these, the runs added for a study of the band edges with spin–orbit coupling (methods run: r²SCAN+SOC) used 8.3 vCPU-minutes.", "A calculation may also rest on runs that weren't added for it."]}}